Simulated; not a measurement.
{"formula": "Ho", "space_group": "P6_3/mmc", "property": "surface energy and work function", "of": {"face": "(0 0 0 1)", "termination": "Ho, with Ho at 2.86 Å beneath it as cut"}, "method": {"name": "r²SCAN on a slab", "program": "our DFT code", "known_error": "In our r²SCAN tests on four faces of Fe and Ni, work functions were 0.25 to 1.0 eV too low, and Fe's mean surface energy matched measurement; other magnets' are untested."}, "notes": ["The slab was started in the crystal's magnetic order, and no other was tried at the face.", "The surface stress is rough: in our test on one face of a metal, it went from 0.8 to 1.9 N/m with the mesh and the thickness.", "The moments are sizes, for each element's outermost atoms, however deep those lie. Each is within a sphere whose radius is about 0.4 of its atom's shortest bond, so a change in that bond at the face changes the value by that alone.", "The cut breaks 27.1 Ho–Ho (3.53 Å) bonds per nm², for the two new faces together.", "The slab is bare and stoichiometric. A learned potential (PET-OMat) chose its cut and starting positions, from which r²SCAN relaxed it. A reconstruction may have been missed, and no other thickness was tried.", "The remaining notes are on the crystal's structure and ground state.", "Ho is calculated as trivalent, with its 4f electrons held in the core, so their moment and levels are left out. Its PAW file is pslibrary's, regenerated with an added f projector that was set by agreement with VASP.", "r²SCAN can give a metal moments that are too large, or that the real one lacks, and can choose the wrong order."], "caution": "The crystal's structure or ground state is in some doubt; see the notes after the results.", "values": {"surface_energy_J_per_m2": 1.05, "work_function_eV": 3.63, "tensile_surface_stress_averaged_over_directions_N_per_m": 0.9, "outer_atoms_move_out_from_slab_middle_A": {"Ho": -0.08}, "moment_within_spheres_of_topmost_atoms_μB": {"Ho": 0.17}, "their_moment_within_spheres_in_the_crystal_μB": {"Ho": 0.34}}, "measured": ["Measured on Ho (P63/mmc): work function 3.09 eV (thermionic).", "Measured on Ho (P63/mmc): work function 3.05 eV."], "structure": {"cell": {"a": 3.577, "c": 5.72}, "sites": [["Ho", "2c", "1/3", "2/3", 0.25]], "relaxed_in": "r²SCAN", "starting_structure": "a measured one from the Crystallography Open Database", "slab": {"atoms": 6, "thickness_A": 17.2, "surface_cell": {"a": 3.58, "b": 3.58, "gamma": 120.0}}}, "ground_state": {"method": "r²SCAN", "program": "our DFT code", "energy_above_hull_meV_per_atom": 0, "magnetic_order_without_4f_moments": "ferromagnetic", "kind_of_order_is_decided_in_this_method": false}, "notes_on_the_results": {"notes": ["The remaining notes are on the crystal's structure and ground state.", "The magnetic order is undecided, since the lowest states are too close to rank with confidence."]}, "run_times": {"this_property": ["The learned potential PET-OMat, first guess at the structure, which DFT may not use (2 atoms): 11 s on 4 vCPUs (AMD EPYC).", "The learned potential PET-OMat, screening and relaxations of candidate slabs, 3 runs (at most 96 atoms): from 18 s (1 face) to 59 s (12 faces) on 16 vCPUs (AMD EPYC), summing to 1.7 min.", "Our DFT code, r²SCAN relaxation in a fixed cell, 3 runs (spin-polarised, cell with vacuum, 4 steps): from 31 s (10 atoms, 77 k-points) to 1.9 min (12 atoms, 66 k-points) on 16 vCPUs (AMD EPYC), summing to 3.1 min.", "Our DFT code, r²SCAN single point, 4 runs (spin-polarised): from 22 s (2 atoms, 3,072 k-points) to 2.2 min (2 atoms, 3,456 k-points) on 4 vCPUs (AMD EPYC), summing to 5.7 min.", "Our DFT code, r²SCAN single point, 2 runs (spin-polarised, cell with vacuum): 86 s (10 atoms, 160 k-points) and 4.1 min (12 atoms, 144 k-points) on 16 vCPUs (AMD EPYC).", "Together these used 3.2 vCPU-hours.", "These runs were for 3 cuts of its faces together."]}}